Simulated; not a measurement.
{"formula": "Sm3MnGaS7", "space_group": "P6_3", "property": "surface energy and band edges", "of": {"face": "(1 0 -1 0)", "termination": "half a plane of Mn, with 2 S at 0.82 Å beneath it as cut"}, "method": {"name": "r²SCAN on a slab", "program": "our DFT code", "known_error": "Magnets with a gap are untested, and on ten faces of other crystals ionisation energies were on average 0.8 eV too low in r²SCAN and 0.4 eV off in HSE06, and up to 1.7 and 1.1 too low."}, "notes": ["The slab was started in the crystal's magnetic order, and no other was tried at the face.", "The band edges are the crystal's own, and leave out the face's states in the gap.", "The moments are sizes, for each element's outermost atoms, however deep those lie. Each is within a sphere whose radius is about 0.4 of its atom's shortest bond, so a change in that bond at the face changes the value by that alone.", "The cut leaves half of one plane on each side, and a face that ends in a whole plane can have very different values.", "The cut breaks 9.9 Mn–S (2.52 to 2.63 Å) and 9.9 Sm–S (2.85 to 3.03 Å) bonds per nm², besides 3.3 Mn–Mn (3.08 Å) and 3.3 Sm–Mn (3.45 Å) contacts, for the two new faces together.", "The slab's atoms weren't shaken in DFT, so any distortion that orders the orbitals at the face may have been missed. In our tests with a U on six faces whose ions have a choice of orbitals, shaking lowered two surface energies, by 12 and 23%.", "The band edges leave out the 4f levels of Sm, which may really lie in the gap and set the ionisation energy or the affinity.", "The slab is bare and stoichiometric. A learned potential (PET-OMat) chose its cut and starting positions, from which r²SCAN relaxed it, with its middle held. A reconstruction may have been missed.", "The remaining notes are on the crystal's structure and ground state.", "Sm is calculated as trivalent, with its 4f electrons held in the core, so their moment and levels are left out. Its PAW file is pslibrary's, regenerated with an added f projector that was set by agreement with VASP.", "Sm's empty 4f level may really lie below the conduction band, and narrow the gap.", "r²SCAN can choose the wrong magnetic order, or give one to a crystal that really has none."], "caution": "Some of these results are doubtful; see the notes after them.", "values": {"surface_energy_J_per_m2": 0.73, "ionisation_energy_eV": 4.96, "electron_affinity_eV": 3.12, "gap_at_face_eV": 1.7, "empty_surface_states_below_conduction_bottom_eV": 0.14, "tensile_surface_stress_averaged_over_directions_N_per_m": -0.2, "outer_atoms_move_out_from_slab_middle_A": {"Mn": -0.37}, "moment_within_spheres_of_topmost_atoms_μB": {"Mn": 3.94}, "their_moment_within_spheres_in_the_crystal_μB": {"Mn": 4.2}}, "structure": {"cell": {"a": 9.863, "c": 6.159}, "sites": [["Sm", "6c", 0.1511, 0.3781, 0], ["Mn", "2a", 0, 0, 0.31], ["Ga", "2b", "1/3", "2/3", 0.4223], ["S", "2b", "1/3", "2/3", 0.7868], ["S", "6c", 0.1, 0.2398, 0.5751], ["S", "6c", 0.0928, 0.5728, 0.2692]], "relaxed_in": "r²SCAN", "starting_structure": "a calculated one from the Materials Project", "slab": {"atoms": 72, "thickness_A": 25.6, "surface_cell": {"a": 6.16, "b": 9.86, "gamma": 90.0}}}, "ground_state": {"method": "r²SCAN", "program": "our DFT code", "energy_above_hull_meV_per_atom": 0, "magnetic_order_without_4f_moments": "antiferromagnetic"}, "notes_on_the_results": {"notes": ["A calculation of the band edges in HSE06 failed.", "The surface stress isn't converged with thickness: a thinner slab gives 0.1 N/m.", "The remaining notes are on the crystal's structure and ground state.", "Without a U, the gap in r²SCAN of a compound with moments on an open d shell can be several times too narrow."]}, "run_times": {"this_property": ["The learned potential PET-OMat, first guess at the structure, which DFT may not use (24 atoms): 10 s on 4 vCPUs (AMD EPYC).", "The learned potential PET-OMat, screening and relaxations of candidate slabs, 6 runs: from 53 s (at most 96 atoms, 1 face) to 4.7 min (at most 96 atoms, 13 faces) on 16 vCPUs, summing to 13 min.", "Our DFT code, r²SCAN single point, 18 runs (spin-polarised): from 14 s (24 atoms, 36 k-points) to 5.6 min (120 atoms, 6 k-points, cell with vacuum) on 16 vCPUs, summing to 41 min.", "Our DFT code, r²SCAN single point, 2 runs (120 atoms, 30 k-points, spin-polarised, cell with vacuum): 12 to 16 min each on 32 vCPUs (AMD EPYC).", "Our DFT code, r²SCAN relaxation in a fixed cell, 4 runs (spin-polarised, cell with vacuum): from 78 s (48 atoms, 6 k-points, 5 steps) to 2.7 min (120 atoms, 3 k-points, 5 steps) on 16 vCPUs (AMD EPYC), summing to 8.3 min.", "Our DFT code, r²SCAN single point with band energies, 3 runs (spin-polarised): from 16 s (24 atoms, 36 k-points, bands at 1 k-point) to 9.2 min (120 atoms, 8 k-points, bands at 17 k-points, cell with vacuum) on 16 vCPUs (AMD EPYC), summing to 14 min.", "Our DFT code, HSE06 single point with band energies (24 atoms, 36 k-points, bands at 2 k-points, spin-polarised): 7.6 min on 32 vCPUs (AMD EPYC).", "Our DFT code, HSE06 single point, unfinished (48 atoms, 4 k-points, spin-polarised, cell with vacuum): 15 h on 16 vCPUs (AMD EPYC).", "Our DFT code, HSE06 single point (72 atoms, 2 k-points, spin-polarised, cell with vacuum): 70 min on 32 vCPUs (Intel Xeon).", "Together these used 317 vCPU-hours.", "These runs were for 6 cuts of its faces together."]}}